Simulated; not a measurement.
{"material": "amorphous Ga₀.₈Hf₀.₂O₁.₆ on 4H-SiC", "family": "amorphous insulators on GaN and silicon carbide", "design": {"channel": "4H-SiC", "host": "Ga", "guest": "Hf", "share": 0.2, "nitrogen": 0}, "what": "one periodic stack of amorphous Ga₀.₈Hf₀.₂O₁.₆ and 4H-SiC(0001), with two interfaces", "formula": "Ga32Hf8C120H24O76Si120", "method": "Quenched from the melt with the learned potential PET-MAD, and partly relaxed in r²SCAN with the channel's inner planes held. The barriers use this stack's line-up, HSE06 edges for the channel, and dielectric-dependent PBE0 edges for the vibrating glass. The channel is two mirrored halves, whose backs are capped with hydrogen and face each other across a gap.", "check_against_measurements": {"summary": "Barriers for holes were compared with 18 photoemission values from three groups, mostly of simple oxides on GaN. A change of insulator within one group's values was 0.63 eV off, against 1.03 eV for predicting no change, but among the metal oxides alone it was hardly better than predicting no change. Barriers for electrons failed the same check (1.6 eV off, no better than no change), and oxynitrides, the interface's own dipole and the other properties are unchecked.", "properties": {"barrier for holes": {"bar": "missed, with an error in a change of 0.63 eV, where 0.5 was allowed and predicting no change gives 1.03", "least_change_taken_as_resolved": "0.65 eV"}}, "failed": {"barrier for electrons": "an error in a change of 1.63 eV, against a bar of 0.50 and 1.60 for predicting no change"}}, "known_limit": "Against 12 measured cases on GaN and SiC, ten of this method's conduction edges were within about 0.8 eV, as often high as low. MgO's was about 3 eV too low, and that of an oxide of Al and Ti 1.5 eV too high. So a change in the barrier for electrons between insulators was no better than predicting none.", "caveats": ["By our own rule, a cell is partly crystallised if its cations' strongest Bragg peak is over half a perfect crystal's. Glassy ones have 0.15 to 0.4 of it, and some lie between.", "The hybrid's gaps of these glasses can miss those of real films by about 2 eV either way. Silica's is 9.9 eV against a measured 8.9 (Afanas'ev and Stesmans, 2000), and MgO's barriers on GaN are 2.3 eV for holes and 0.1 for electrons, against a measured 1.2 and 2.8 (Supardan and colleagues, 2019)."], "quench_ps": 13.8, "partly_crystallised": false, "strongest_bragg_peak_of_the_cations": 0.348, "barriers_ev": {"electrons": -0.341, "holes": 2.28}, "r2scan_gap_at_one_k_point_ev": 2.156, "largest_force_left_ev_angstrom": 0.087, "structure_from_learned_potential": {"lattice_angstrom": [[9.228, 5.328, 0.0], [-9.228, 5.328, 0.0], [0.0, 0.0, 44.675]], "sites_fractional": [["Si", 0.0056, 0.5048, 0.6164], ["Si", 0.1642, 0.8343, 0.6134], ["Si", 0.0007, 0.0047, 0.6129], ["Si", 0.1708, 0.3344, 0.614], ["Si", 0.3331, 0.6638, 0.615], ["Si", 0.3307, 0.1646, 0.6135], ["Si", 0.5011, 0.5021, 0.6125], ["Si", 0.6702, 0.84, 0.6125], ["Si", 0.4987, 0.0014, 0.6125], ["Si", 0.6696, 0.3334, 0.6144], ["Si", 0.8356, 0.671, 0.6137], ["Si", 0.8333, 0.1682, 0.6123], ["C", 0.1694, 0.6695, 0.6002], ["C", 0.3317, 0.9996, 0.5989], ["C", 0.1673, 0.1681, 0.5988], ["C", 0.3343, 0.5006, 0.599], ["C", 0.4995, 0.8332, 0.6002], ["C", 0.5006, 0.3332, 0.6004], ["C", 0.6688, 0.6699, 0.5993], ["C", 0.8352, 0.0032, 0.5983], ["C", 0.6665, 0.1672, 0.5985], ["C", 0.8364, 0.5033, 0.6009], ["C", 0.9997, 0.8361, 0.5994], ["C", 0.0028, 0.3363, 0.6007], ["Si", 0.1671, 0.6669, 0.5577], ["Si", 0.3328, 0.9997, 0.557], ["Si", 0.1667, 0.1671, 0.557], ["Si", 0.333, 0.5, 0.5571], ["Si", 0.4994, 0.8329, 0.5574], ["Si", 0.5, 0.333, 0.5576], ["Si", 0.6672, 0.6672, 0.557], ["Si", 0.8337, 0.0006, 0.5566], ["Si", 0.6665, 0.1669, 0.5569], ["Si", 0.8342, 0.5006, 0.558], ["Si", 0.9998, 0.8336, 0.5571], ["Si", 0.0007, 0.3344, 0.5578], ["C", 0.1667, 0.5, 0.5431], ["C", 0.3333, 0.8333, 0.5431], ["C", 0.1667, 1.0, 0.5431], ["C", 0.3333, 0.3333, 0.5431], ["C", 0.5, 0.6667, 0.5431], ["C", 0.5, 0.1667, 0.5431], ["C", 0.6667, 0.5, 0.5431], ["C", 0.8333, 0.8333, 0.5431], ["C", 0.6667, 1.0, 0.5431], ["C", 0.8333, 0.3333, 0.5431], ["C", 0.0, 0.6667, 0.5431], ["C", 0.0, 0.1667, 0.5431], ["Si", 0.1667, 0.5, 0.5007], ["Si", 0.3333, 0.8333, 0.5007], ["Si", 0.1667, 1.0, 0.5007], ["Si", 0.3333, 0.3333, 0.5007], ["Si", 0.5, 0.6667, 0.5007], ["Si", 0.5, 0.1667, 0.5007], ["Si", 0.6667, 0.5, 0.5007], ["Si", 0.8333, 0.8333, 0.5007], ["Si", 0.6667, 1.0, 0.5007], ["Si", 0.8333, 0.3333, 0.5007], ["Si", 0.0, 0.6667, 0.5007], ["Si", 0.0, 0.1667, 0.5007], ["C", 0.1667, 0.6667, 0.4866], ["C", 0.3333, 0.0, 0.4866], ["C", 0.1667, 0.1667, 0.4866], ["C", 0.3333, 0.5, 0.4866], ["C", 0.5, 0.8333, 0.4866], ["C", 0.5, 0.3333, 0.4866], ["C", 0.6667, 0.6667, 0.4866], ["C", 0.8333, 0.0, 0.4866], ["C", 0.6667, 0.1667, 0.4866], ["C", 0.8333, 0.5, 0.4866], ["C", 0.0, 0.8333, 0.4866], ["C", 0.0, 0.3333, 0.4866], ["Si", 0.1667, 0.6667, 0.4443], ["Si", 0.3333, 0.0, 0.4443], ["Si", 0.1667, 0.1667, 0.4443], ["Si", 0.3333, 0.5, 0.4443], ["Si", 0.5, 0.8333, 0.4443], ["Si", 0.5, 0.3333, 0.4443], ["Si", 0.6667, 0.6667, 0.4443], ["Si", 0.8333, 0.0, 0.4443], ["Si", 0.6667, 0.1667, 0.4443], ["Si", 0.8333, 0.5, 0.4443], ["Si", 0.0, 0.8333, 0.4443], ["Si", 0.0, 0.3333, 0.4443], ["C", 1.0, 0.5, 0.4304], ["C", 0.1667, 0.8333, 0.4304], ["C", 0.0, 0.0, 0.4304], ["C", 0.1667, 0.3333, 0.4304], ["C", 0.3333, 0.6667, 0.4304], ["C", 0.3333, 0.1667, 0.4304], ["C", 0.5, 0.5, 0.4304], ["C", 0.6667, 0.8333, 0.4304], ["C", 0.5, 1.0, 0.4304], ["C", 0.6667, 0.3333, 0.4304], ["C", 0.8333, 0.6667, 0.4304], ["C", 0.8333, 0.1667, 0.4304], ["Si", 1.0, 0.5, 0.388], ["Si", 0.1667, 0.8333, 0.388], ["Si", 0.0, 0.0, 0.388], ["Si", 0.1667, 0.3333, 0.388], ["Si", 0.3333, 0.6667, 0.388], ["Si", 0.3333, 0.1667, 0.388], ["Si", 0.5, 0.5, 0.388], ["Si", 0.6667, 0.8333, 0.388], ["Si", 0.5, 1.0, 0.388], ["Si", 0.6667, 0.3333, 0.388], ["Si", 0.8333, 0.6667, 0.388], ["Si", 0.8333, 0.1667, 0.388], ["C", 0.1667, 0.6667, 0.3739], ["C", 0.3333, 0.0, 0.3739], ["C", 0.1667, 0.1667, 0.3739], ["C", 0.3333, 0.5, 0.3739], ["C", 0.5, 0.8333, 0.3739], ["C", 0.5, 0.3333, 0.3739], ["C", 0.6667, 0.6667, 0.3739], ["C", 0.8333, 0.0, 0.3739], ["C", 0.6667, 0.1667, 0.3739], ["C", 0.8333, 0.5, 0.3739], ["C", 0.0, 0.8333, 0.3739], ["C", 0.0, 0.3333, 0.3739], ["H", 0.1667, 0.6667, 0.3499], ["H", 0.3333, 0.0, 0.3499], ["H", 0.1667, 0.1667, 0.3499], ["H", 0.3333, 0.5, 0.3499], ["H", 0.5, 0.8333, 0.3499], ["H", 0.5, 0.3333, 0.3499], ["H", 0.6667, 0.6667, 0.3499], ["H", 0.8333, 0.0, 0.3499], ["H", 0.6667, 0.1667, 0.3499], ["H", 0.8333, 0.5, 0.3499], ["H", 0.0, 0.8333, 0.3499], ["H", 0.0, 0.3333, 0.3499], ["Si", 0.9967, 0.5047, 0.9986], ["Si", 0.1621, 0.8349, 0.001], ["Si", 0.9971, 0.0054, 0.0006], ["Si", 0.1644, 0.3366, 0.0001], ["Si", 0.3315, 0.6687, 0.0004], ["Si", 0.3302, 0.1682, 0.0015], ["Si", 0.4997, 0.5025, 0.9995], ["Si", 0.662, 0.8317, 0.9994], ["Si", 0.4997, 0.9996, 0.9999], ["Si", 0.6608, 0.3313, 0.9994], ["Si", 0.8271, 0.668, 0.0017], ["Si", 0.8283, 0.1699, 0.0001], ["C", 0.1631, 0.6687, 0.0139], ["C", 0.3315, 0.0003, 0.0136], ["C", 0.164, 0.1685, 0.0148], ["C", 0.3321, 0.5013, 0.0137], ["C", 0.4989, 0.8346, 0.0146], ["C", 0.4971, 0.3343, 0.0141], ["C", 0.6629, 0.668, 0.0149], ["C", 0.8297, 0.0021, 0.0132], ["C", 0.6634, 0.1675, 0.0143], ["C", 0.8286, 0.4998, 0.0136], ["C", 0.9965, 0.8369, 0.0144], ["C", 0.9966, 0.3369, 0.0134], ["Si", 0.1659, 0.6668, 0.0562], ["Si", 0.3332, 0.9997, 0.0564], ["Si", 0.1662, 0.167, 0.0567], ["Si", 0.3334, 0.5002, 0.0561], ["Si", 0.5001, 0.8336, 0.0564], ["Si", 0.4997, 0.3338, 0.0564], ["Si", 0.6656, 0.6668, 0.0566], ["Si", 0.8326, 0.0003, 0.0561], ["Si", 0.6663, 0.1669, 0.0564], ["Si", 0.8324, 0.4994, 0.0561], ["Si", 0.9995, 0.8342, 0.0567], ["Si", 0.9993, 0.3343, 0.056], ["C", 0.1667, 0.5, 0.0703], ["C", 0.3333, 0.8333, 0.0703], ["C", 0.1667, 1.0, 0.0703], ["C", 0.3333, 0.3333, 0.0703], ["C", 0.5, 0.6667, 0.0703], ["C", 0.5, 0.1667, 0.0703], ["C", 0.6667, 0.5, 0.0703], ["C", 0.8333, 0.8333, 0.0703], ["C", 0.6667, 1.0, 0.0703], ["C", 0.8333, 0.3333, 0.0703], ["C", 0.0, 0.6667, 0.0703], ["C", 0.0, 0.1667, 0.0703], ["Si", 0.1667, 0.5, 0.1127], ["Si", 0.3333, 0.8333, 0.1127], ["Si", 0.1667, 1.0, 0.1127], ["Si", 0.3333, 0.3333, 0.1127], ["Si", 0.5, 0.6667, 0.1127], ["Si", 0.5, 0.1667, 0.1127], ["Si", 0.6667, 0.5, 0.1127], ["Si", 0.8333, 0.8333, 0.1127], ["Si", 0.6667, 1.0, 0.1127], ["Si", 0.8333, 0.3333, 0.1127], ["Si", 0.0, 0.6667, 0.1127], ["Si", 0.0, 0.1667, 0.1127], ["C", 0.1667, 0.6667, 0.1268], ["C", 0.3333, 0.0, 0.1268], ["C", 0.1667, 0.1667, 0.1268], ["C", 0.3333, 0.5, 0.1268], ["C", 0.5, 0.8333, 0.1268], ["C", 0.5, 0.3333, 0.1268], ["C", 0.6667, 0.6667, 0.1268], ["C", 0.8333, 0.0, 0.1268], ["C", 0.6667, 0.1667, 0.1268], ["C", 0.8333, 0.5, 0.1268], ["C", 0.0, 0.8333, 0.1268], ["C", 0.0, 0.3333, 0.1268], ["Si", 0.1667, 0.6667, 0.1691], ["Si", 0.3333, 0.0, 0.1691], ["Si", 0.1667, 0.1667, 0.1691], ["Si", 0.3333, 0.5, 0.1691], ["Si", 0.5, 0.8333, 0.1691], ["Si", 0.5, 0.3333, 0.1691], ["Si", 0.6667, 0.6667, 0.1691], ["Si", 0.8333, 0.0, 0.1691], ["Si", 0.6667, 0.1667, 0.1691], ["Si", 0.8333, 0.5, 0.1691], ["Si", 0.0, 0.8333, 0.1691], ["Si", 0.0, 0.3333, 0.1691], ["C", 1.0, 0.5, 0.1831], ["C", 0.1667, 0.8333, 0.1831], ["C", 0.0, 0.0, 0.1831], ["C", 0.1667, 0.3333, 0.1831], ["C", 0.3333, 0.6667, 0.1831], ["C", 0.3333, 0.1667, 0.1831], ["C", 0.5, 0.5, 0.1831], ["C", 0.6667, 0.8333, 0.1831], ["C", 0.5, 1.0, 0.1831], ["C", 0.6667, 0.3333, 0.1831], ["C", 0.8333, 0.6667, 0.1831], ["C", 0.8333, 0.1667, 0.1831], ["Si", 1.0, 0.5, 0.2254], ["Si", 0.1667, 0.8333, 0.2254], ["Si", 0.0, 0.0, 0.2254], ["Si", 0.1667, 0.3333, 0.2254], ["Si", 0.3333, 0.6667, 0.2254], ["Si", 0.3333, 0.1667, 0.2254], ["Si", 0.5, 0.5, 0.2254], ["Si", 0.6667, 0.8333, 0.2254], ["Si", 0.5, 1.0, 0.2254], ["Si", 0.6667, 0.3333, 0.2254], ["Si", 0.8333, 0.6667, 0.2254], ["Si", 0.8333, 0.1667, 0.2254], ["C", 0.1667, 0.6667, 0.2396], ["C", 0.3333, 0.0, 0.2396], ["C", 0.1667, 0.1667, 0.2396], ["C", 0.3333, 0.5, 0.2396], ["C", 0.5, 0.8333, 0.2396], ["C", 0.5, 0.3333, 0.2396], ["C", 0.6667, 0.6667, 0.2396], ["C", 0.8333, 0.0, 0.2396], ["C", 0.6667, 0.1667, 0.2396], ["C", 0.8333, 0.5, 0.2396], ["C", 0.0, 0.8333, 0.2396], ["C", 0.0, 0.3333, 0.2396], ["H", 0.1667, 0.6667, 0.2635], ["H", 0.3333, 0.0, 0.2635], ["H", 0.1667, 0.1667, 0.2635], ["H", 0.3333, 0.5, 0.2635], ["H", 0.5, 0.8333, 0.2635], ["H", 0.5, 0.3333, 0.2635], ["H", 0.6667, 0.6667, 0.2635], ["H", 0.8333, 0.0, 0.2635], ["H", 0.6667, 0.1667, 0.2635], ["H", 0.8333, 0.5, 0.2635], ["H", 0.0, 0.8333, 0.2635], ["H", 0.0, 0.3333, 0.2635], ["O", 0.303, 0.81, 0.6966], ["O", 0.3656, 0.1222, 0.8114], ["Ga", 0.748, 0.1648, 0.7367], ["O", 0.1511, 0.9926, 0.9056], ["Ga", 0.9962, 0.1956, 0.9446], ["O", 0.2191, 0.7337, 0.7594], ["O", 0.3114, 0.324, 0.9112], ["Ga", 0.0565, 0.669, 0.8423], ["O", 0.6768, 0.3234, 0.6503], ["O", 0.8223, 0.7941, 0.754], ["Hf", 0.4565, 0.815, 0.9326], ["O", 0.5426, 0.6424, 0.6983], ["O", 0.8148, 0.8923, 0.9039], ["O", 0.1241, 0.2478, 0.7488], ["Ga", 0.6407, 0.6925, 0.7336], ["O", 0.2448, 0.1926, 0.8506], ["O", 0.4622, 0.9311, 0.7967], ["O", 0.1466, 0.9947, 0.6982], ["O", 0.9952, 0.522, 0.962], ["Ga", 0.1627, 0.6375, 0.6802], ["Ga", 0.4327, 0.3036, 0.8325], ["O", 0.3683, 0.6217, 0.8031], ["O", 0.9101, 0.3559, 0.7272], ["O", 0.757, 0.1385, 0.86], ["Ga", 0.6527, 0.1667, 0.9376], ["O", 0.4375, 0.0084, 0.8622], ["Ga", 0.2682, 0.3488, 0.8742], ["O", 0.6411, 0.3095, 0.9629], ["O", 0.0095, 0.6691, 0.7007], ["Ga", 0.4803, 0.5517, 0.7835], ["O", 0.623, 0.0064, 0.9116], ["Hf", 0.3263, 0.9838, 0.6807], ["O", 0.8238, 0.0596, 0.7526], ["O", 0.7637, 0.3082, 0.9041], ["Ga", 0.6064, 0.6614, 0.8464], ["O", 0.0826, 0.0373, 0.7827], ["Ga", 0.2751, 0.9337, 0.8882], ["O", 0.6277, 0.2029, 0.7582], ["O", 0.3261, 0.6425, 0.6515], ["Ga", 0.5942, 0.1772, 0.8775], ["O", 0.3383, 0.328, 0.6973], ["O", 0.0073, 0.153, 0.6992], ["O", 0.6562, 0.8184, 0.9629], ["Ga", 0.2492, 0.2176, 0.772], ["O", 0.9142, 0.7091, 0.9114], ["Ga", 0.3885, 0.7629, 0.7731], ["O", 0.9989, 0.016, 0.6499], ["O", 0.5252, 0.7274, 0.7589], ["Ga", 0.8724, 0.5135, 0.7221], ["O", 0.3224, 0.1636, 0.9641], ["Hf", 0.4712, 0.3335, 0.9329], ["Hf", 0.5005, 0.3244, 0.7202], ["Ga", 0.7181, 0.9649, 0.8811], ["O", 0.6979, 0.4616, 0.7073], ["O", 0.825, 0.1727, 0.9626], ["O", 0.4927, 0.0096, 0.6492], ["Ga", 0.6527, 0.1651, 0.6708], ["O", 0.3103, 0.143, 0.6498], ["O", 0.0519, 0.529, 0.8126], ["Ga", 0.1737, 0.169, 0.6747], ["O", 0.2921, 0.8082, 0.9119], ["O", 0.5023, 0.1558, 0.6984], ["Ga", 0.9841, 0.6692, 0.9444], ["O", 0.5164, 0.5022, 0.9632], ["O", 0.8348, 0.6907, 0.6514], ["O", 0.26, 0.7172, 0.8464], ["O", 0.5102, 0.5209, 0.6491], ["O", 0.0072, 0.0249, 0.9624], ["Ga", 0.2194, 0.5403, 0.8291], ["O", 0.3597, 0.3633, 0.7985], ["Ga", 0.8337, 0.0206, 0.6753], ["O", 0.9531, 0.9709, 0.849], ["Hf", 0.1198, 0.0041, 0.8263], ["O", 0.5893, 0.8297, 0.8517], ["O", 0.7704, 0.6757, 0.8635], ["O", 0.4424, 0.4797, 0.8527], ["O", 0.1521, 0.8372, 0.6503], ["O", 0.1933, 0.3323, 0.6506], ["Ga", 0.9909, 0.8163, 0.6805], ["O", 0.2043, 0.5029, 0.7013], ["Ga", 0.9495, 0.8578, 0.8822], ["O", 0.6861, 0.8516, 0.6495], ["Ga", 0.6708, 0.6864, 0.6682], ["O", 0.7098, 0.0756, 0.6991], ["O", 0.6393, 0.4979, 0.9119], ["Ga", 0.7477, 0.5015, 0.8786], ["O", 0.0001, 0.754, 0.8078], ["Hf", 0.6967, 0.7025, 0.9295], ["O", 0.1392, 0.4028, 0.8587], ["O", 0.3682, 0.1684, 0.7518], ["Ga", 0.4633, 0.1005, 0.7797], ["Ga", 0.058, 0.6393, 0.7801], ["O", 0.9867, 0.2254, 0.9058], ["O", 0.1435, 0.8407, 0.9634], ["Ga", 0.0721, 0.3356, 0.7188], ["Ga", 0.163, 0.0113, 0.9451], ["O", 0.5511, 0.4993, 0.7505], ["O", 0.0223, 0.5168, 0.6522], ["O", 0.9275, 0.5167, 0.8671], ["O", 0.1176, 0.8535, 0.8591], ["Hf", 0.9637, 0.0148, 0.7401], ["O", 0.8434, 0.8629, 0.6983], ["O", 0.3362, 0.6795, 0.9647], ["O", 0.8173, 0.1541, 0.6488], ["O", 0.8784, 0.5656, 0.7633], ["Ga", 0.8222, 0.683, 0.7855], ["Ga", 0.4443, 0.8718, 0.8372], ["O", 0.5125, 0.9998, 0.9633], ["O", 0.1554, 0.3291, 0.9641], ["O", 0.8281, 0.6762, 0.9651], ["O", 0.6028, 0.3337, 0.8552], ["Hf", 0.923, 0.3174, 0.8771], ["Ga", 0.3517, 0.4995, 0.6769], ["O", 0.6525, 0.6284, 0.8069], ["O", 0.527, 0.6992, 0.9112], ["O", 0.4884, 0.1672, 0.9133]]}, "structure_after_r2scan": {"lattice_angstrom": [[9.228, 5.328, 0.0], [-9.228, 5.328, 0.0], [0.0, 0.0, 44.675]], "sites_fractional": [["Si", 0.0062, 0.5023, 0.6162], ["Si", 0.1645, 0.8322, 0.6132], ["Si", 0.0009, 0.0029, 0.6125], ["Si", 0.1718, 0.3324, 0.6137], ["Si", 0.3337, 0.6618, 0.6147], ["Si", 0.3313, 0.1622, 0.6133], ["Si", 0.5017, 0.5005, 0.6121], ["Si", 0.6708, 0.8383, 0.6124], ["Si", 0.4994, 0.9994, 0.6124], ["Si", 0.6695, 0.3308, 0.6145], ["Si", 0.8362, 0.6683, 0.6134], ["Si", 0.8336, 0.1664, 0.6122], ["C", 0.1697, 0.6677, 0.6002], ["C", 0.3324, 0.9976, 0.599], ["C", 0.1679, 0.1661, 0.5987], ["C", 0.3348, 0.499, 0.5988], ["C", 0.5001, 0.8316, 0.6003], ["C", 0.5009, 0.3316, 0.6005], ["C", 0.6696, 0.6685, 0.5993], ["C", 0.8354, 0.0016, 0.5983], ["C", 0.6669, 0.1654, 0.5985], ["C", 0.8365, 0.5008, 0.601], ["C", 0.0001, 0.8344, 0.5994], ["C", 0.0033, 0.3342, 0.6007], ["Si", 0.1673, 0.6667, 0.5577], ["Si", 0.3329, 0.9993, 0.557], ["Si", 0.1668, 0.1667, 0.5569], ["Si", 0.3331, 0.4997, 0.557], ["Si", 0.4995, 0.8326, 0.5574], ["Si", 0.4999, 0.3326, 0.5576], ["Si", 0.6674, 0.6671, 0.557], ["Si", 0.8337, 0.0003, 0.5566], ["Si", 0.6666, 0.1665, 0.5569], ["Si", 0.8342, 0.5001, 0.558], ["Si", 0.9999, 0.8334, 0.5571], ["Si", 0.0008, 0.3339, 0.5578], ["C", 0.1667, 0.5, 0.5431], ["C", 0.3333, 0.8333, 0.5431], ["C", 0.1667, 1.0, 0.5431], ["C", 0.3333, 0.3333, 0.5431], ["C", 0.5, 0.6667, 0.5431], ["C", 0.5, 0.1667, 0.5431], ["C", 0.6667, 0.5, 0.5431], ["C", 0.8333, 0.8333, 0.5431], ["C", 0.6667, 1.0, 0.5431], ["C", 0.8333, 0.3333, 0.5431], ["C", 0.0, 0.6667, 0.5431], ["C", 0.0, 0.1667, 0.5431], ["Si", 0.1667, 0.5, 0.5007], ["Si", 0.3333, 0.8333, 0.5007], ["Si", 0.1667, 1.0, 0.5007], ["Si", 0.3333, 0.3333, 0.5007], ["Si", 0.5, 0.6667, 0.5007], ["Si", 0.5, 0.1667, 0.5007], ["Si", 0.6667, 0.5, 0.5007], ["Si", 0.8333, 0.8333, 0.5007], ["Si", 0.6667, 1.0, 0.5007], ["Si", 0.8333, 0.3333, 0.5007], ["Si", 0.0, 0.6667, 0.5007], ["Si", 0.0, 0.1667, 0.5007], ["C", 0.1667, 0.6667, 0.4866], ["C", 0.3333, 0.0, 0.4866], ["C", 0.1667, 0.1667, 0.4866], ["C", 0.3333, 0.5, 0.4866], ["C", 0.5, 0.8333, 0.4866], ["C", 0.5, 0.3333, 0.4866], ["C", 0.6667, 0.6667, 0.4866], ["C", 0.8333, 0.0, 0.4866], ["C", 0.6667, 0.1667, 0.4866], ["C", 0.8333, 0.5, 0.4866], ["C", 0.0, 0.8333, 0.4866], ["C", 0.0, 0.3333, 0.4866], ["Si", 0.1667, 0.6667, 0.4443], ["Si", 0.3333, 0.0, 0.4443], ["Si", 0.1667, 0.1667, 0.4443], ["Si", 0.3333, 0.5, 0.4443], ["Si", 0.5, 0.8333, 0.4443], ["Si", 0.5, 0.3333, 0.4443], ["Si", 0.6667, 0.6667, 0.4443], ["Si", 0.8333, 0.0, 0.4443], ["Si", 0.6667, 0.1667, 0.4443], ["Si", 0.8333, 0.5, 0.4443], ["Si", 0.0, 0.8333, 0.4443], ["Si", 0.0, 0.3333, 0.4443], ["C", 1.0, 0.5, 0.4304], ["C", 0.1667, 0.8333, 0.4304], ["C", 0.0, 0.0, 0.4304], ["C", 0.1667, 0.3333, 0.4304], ["C", 0.3333, 0.6667, 0.4304], ["C", 0.3333, 0.1667, 0.4304], ["C", 0.5, 0.5, 0.4304], ["C", 0.6667, 0.8333, 0.4304], ["C", 0.5, 1.0, 0.4304], ["C", 0.6667, 0.3333, 0.4304], ["C", 0.8333, 0.6667, 0.4304], ["C", 0.8333, 0.1667, 0.4304], ["Si", 1.0, 0.5, 0.388], ["Si", 0.1667, 0.8333, 0.388], ["Si", 0.0, 0.0, 0.388], ["Si", 0.1667, 0.3333, 0.388], ["Si", 0.3333, 0.6667, 0.388], ["Si", 0.3333, 0.1667, 0.388], ["Si", 0.5, 0.5, 0.388], ["Si", 0.6667, 0.8333, 0.388], ["Si", 0.5, 1.0, 0.388], ["Si", 0.6667, 0.3333, 0.388], ["Si", 0.8333, 0.6667, 0.388], ["Si", 0.8333, 0.1667, 0.388], ["C", 0.1667, 0.6667, 0.3739], ["C", 0.3333, 0.0, 0.3739], ["C", 0.1667, 0.1667, 0.3739], ["C", 0.3333, 0.5, 0.3739], ["C", 0.5, 0.8333, 0.3739], ["C", 0.5, 0.3333, 0.3739], ["C", 0.6667, 0.6667, 0.3739], ["C", 0.8333, 0.0, 0.3739], ["C", 0.6667, 0.1667, 0.3739], ["C", 0.8333, 0.5, 0.3739], ["C", 0.0, 0.8333, 0.3739], ["C", 0.0, 0.3333, 0.3739], ["H", 0.1667, 0.6667, 0.3499], ["H", 0.3333, 0.0, 0.3499], ["H", 0.1667, 0.1667, 0.3499], ["H", 0.3333, 0.5, 0.3499], ["H", 0.5, 0.8333, 0.3499], ["H", 0.5, 0.3333, 0.3499], ["H", 0.6667, 0.6667, 0.3499], ["H", 0.8333, 0.0, 0.3499], ["H", 0.6667, 0.1667, 0.3499], ["H", 0.8333, 0.5, 0.3499], ["H", 0.0, 0.8333, 0.3499], ["H", 0.0, 0.3333, 0.3499], ["Si", 0.9979, 0.5021, 0.9989], ["Si", 0.1634, 0.8329, 0.0011], ["Si", 0.9984, 0.003, 0.0006], ["Si", 0.1654, 0.3347, 0.0], ["Si", 0.3321, 0.6665, 0.0003], ["Si", 0.331, 0.166, 0.0014], ["Si", 0.5009, 0.5, 0.9992], ["Si", 0.663, 0.8293, 0.9992], ["Si", 0.5009, 0.9975, 0.9998], ["Si", 0.662, 0.3288, 0.9992], ["Si", 0.829, 0.6664, 0.0014], ["Si", 0.8296, 0.1679, 0.0002], ["C", 0.1643, 0.6669, 0.0139], ["C", 0.3327, 0.9987, 0.0135], ["C", 0.1652, 0.1669, 0.0146], ["C", 0.3333, 0.4995, 0.0135], ["C", 0.4996, 0.8326, 0.0144], ["C", 0.498, 0.3322, 0.0138], ["C", 0.6642, 0.666, 0.0145], ["C", 0.8306, 0.0, 0.013], ["C", 0.6645, 0.1656, 0.0142], ["C", 0.8293, 0.498, 0.0134], ["C", 0.9977, 0.8351, 0.0143], ["C", 0.9976, 0.3348, 0.0135], ["Si", 0.1661, 0.6665, 0.0562], ["Si", 0.3334, 0.9994, 0.0563], ["Si", 0.1664, 0.1668, 0.0566], ["Si", 0.3336, 0.4998, 0.056], ["Si", 0.5003, 0.8332, 0.0563], ["Si", 0.4998, 0.3333, 0.0562], ["Si", 0.6657, 0.6663, 0.0565], ["Si", 0.8327, 0.9998, 0.056], ["Si", 0.6665, 0.1665, 0.0563], ["Si", 0.8323, 0.499, 0.056], ["Si", 0.9995, 0.8339, 0.0566], ["Si", 0.9994, 0.334, 0.056], ["C", 0.1667, 0.5, 0.0703], ["C", 0.3333, 0.8333, 0.0703], ["C", 0.1667, 1.0, 0.0703], ["C", 0.3333, 0.3333, 0.0703], ["C", 0.5, 0.6667, 0.0703], ["C", 0.5, 0.1667, 0.0703], ["C", 0.6667, 0.5, 0.0703], ["C", 0.8333, 0.8333, 0.0703], ["C", 0.6667, 1.0, 0.0703], ["C", 0.8333, 0.3333, 0.0703], ["C", 0.0, 0.6667, 0.0703], ["C", 0.0, 0.1667, 0.0703], ["Si", 0.1667, 0.5, 0.1127], ["Si", 0.3333, 0.8333, 0.1127], ["Si", 0.1667, 1.0, 0.1127], ["Si", 0.3333, 0.3333, 0.1127], ["Si", 0.5, 0.6667, 0.1127], ["Si", 0.5, 0.1667, 0.1127], ["Si", 0.6667, 0.5, 0.1127], ["Si", 0.8333, 0.8333, 0.1127], ["Si", 0.6667, 1.0, 0.1127], ["Si", 0.8333, 0.3333, 0.1127], ["Si", 0.0, 0.6667, 0.1127], ["Si", 0.0, 0.1667, 0.1127], ["C", 0.1667, 0.6667, 0.1268], ["C", 0.3333, 0.0, 0.1268], ["C", 0.1667, 0.1667, 0.1268], ["C", 0.3333, 0.5, 0.1268], ["C", 0.5, 0.8333, 0.1268], ["C", 0.5, 0.3333, 0.1268], ["C", 0.6667, 0.6667, 0.1268], ["C", 0.8333, 0.0, 0.1268], ["C", 0.6667, 0.1667, 0.1268], ["C", 0.8333, 0.5, 0.1268], ["C", 0.0, 0.8333, 0.1268], ["C", 0.0, 0.3333, 0.1268], ["Si", 0.1667, 0.6667, 0.1691], ["Si", 0.3333, 0.0, 0.1691], ["Si", 0.1667, 0.1667, 0.1691], ["Si", 0.3333, 0.5, 0.1691], ["Si", 0.5, 0.8333, 0.1691], ["Si", 0.5, 0.3333, 0.1691], ["Si", 0.6667, 0.6667, 0.1691], ["Si", 0.8333, 0.0, 0.1691], ["Si", 0.6667, 0.1667, 0.1691], ["Si", 0.8333, 0.5, 0.1691], ["Si", 0.0, 0.8333, 0.1691], ["Si", 0.0, 0.3333, 0.1691], ["C", 1.0, 0.5, 0.1831], ["C", 0.1667, 0.8333, 0.1831], ["C", 0.0, 0.0, 0.1831], ["C", 0.1667, 0.3333, 0.1831], ["C", 0.3333, 0.6667, 0.1831], ["C", 0.3333, 0.1667, 0.1831], ["C", 0.5, 0.5, 0.1831], ["C", 0.6667, 0.8333, 0.1831], ["C", 0.5, 1.0, 0.1831], ["C", 0.6667, 0.3333, 0.1831], ["C", 0.8333, 0.6667, 0.1831], ["C", 0.8333, 0.1667, 0.1831], ["Si", 1.0, 0.5, 0.2254], ["Si", 0.1667, 0.8333, 0.2254], ["Si", 0.0, 0.0, 0.2254], ["Si", 0.1667, 0.3333, 0.2254], ["Si", 0.3333, 0.6667, 0.2254], ["Si", 0.3333, 0.1667, 0.2254], ["Si", 0.5, 0.5, 0.2254], ["Si", 0.6667, 0.8333, 0.2254], ["Si", 0.5, 1.0, 0.2254], ["Si", 0.6667, 0.3333, 0.2254], ["Si", 0.8333, 0.6667, 0.2254], ["Si", 0.8333, 0.1667, 0.2254], ["C", 0.1667, 0.6667, 0.2396], ["C", 0.3333, 0.0, 0.2396], ["C", 0.1667, 0.1667, 0.2396], ["C", 0.3333, 0.5, 0.2396], ["C", 0.5, 0.8333, 0.2396], ["C", 0.5, 0.3333, 0.2396], ["C", 0.6667, 0.6667, 0.2396], ["C", 0.8333, 0.0, 0.2396], ["C", 0.6667, 0.1667, 0.2396], ["C", 0.8333, 0.5, 0.2396], ["C", 0.0, 0.8333, 0.2396], ["C", 0.0, 0.3333, 0.2396], ["H", 0.1667, 0.6667, 0.2635], ["H", 0.3333, 0.0, 0.2635], ["H", 0.1667, 0.1667, 0.2635], ["H", 0.3333, 0.5, 0.2635], ["H", 0.5, 0.8333, 0.2635], ["H", 0.5, 0.3333, 0.2635], ["H", 0.6667, 0.6667, 0.2635], ["H", 0.8333, 0.0, 0.2635], ["H", 0.6667, 0.1667, 0.2635], ["H", 0.8333, 0.5, 0.2635], ["H", 0.0, 0.8333, 0.2635], ["H", 0.0, 0.3333, 0.2635], ["O", 0.305, 0.8042, 0.6962], ["O", 0.3736, 0.1061, 0.8112], ["Ga", 0.7618, 0.1535, 0.7372], ["O", 0.1526, 0.9811, 0.9056], ["Ga", 0.9979, 0.1901, 0.9451], ["O", 0.2261, 0.7097, 0.7584], ["O", 0.3151, 0.3125, 0.911], ["Ga", 0.0714, 0.6575, 0.8428], ["O", 0.6741, 0.3172, 0.6503], ["O", 0.8388, 0.7848, 0.7535], ["Hf", 0.4618, 0.809, 0.9331], ["O", 0.5495, 0.6343, 0.6988], ["O", 0.8195, 0.8787, 0.9033], ["O", 0.1417, 0.2376, 0.748], ["Ga", 0.6556, 0.691, 0.7333], ["O", 0.2588, 0.18, 0.8506], ["O", 0.4626, 0.9117, 0.7972], ["O", 0.1455, 0.9865, 0.6989], ["O", 0.9966, 0.5167, 0.9623], ["Ga", 0.1683, 0.6299, 0.6798], ["Ga", 0.4454, 0.2908, 0.8325], ["O", 0.3702, 0.5983, 0.801], ["O", 0.923, 0.3469, 0.7287], ["O", 0.7655, 0.1266, 0.8599], ["Ga", 0.6579, 0.1609, 0.9377], ["O", 0.4474, 0.9978, 0.8622], ["Ga", 0.2774, 0.3353, 0.8735], ["O", 0.643, 0.3046, 0.9626], ["O", 0.013, 0.6597, 0.7009], ["Ga", 0.4961, 0.5423, 0.7833], ["O", 0.6303, 0.9992, 0.9118], ["Hf", 0.3286, 0.9784, 0.6807], ["O", 0.8413, 0.0487, 0.7511], ["O", 0.7698, 0.3004, 0.9036], ["Ga", 0.6176, 0.6495, 0.8466], ["O", 0.0985, 0.026, 0.7821], ["Ga", 0.2859, 0.9315, 0.8887], ["O", 0.644, 0.1835, 0.7609], ["O", 0.327, 0.6385, 0.6513], ["Ga", 0.6027, 0.1685, 0.8774], ["O", 0.344, 0.3223, 0.6964], ["O", 0.0141, 0.1485, 0.6988], ["O", 0.657, 0.8138, 0.9626], ["Ga", 0.2631, 0.2063, 0.7721], ["O", 0.9198, 0.6921, 0.9102], ["Ga", 0.3975, 0.7473, 0.7727], ["O", 0.9997, 0.0151, 0.6496], ["O", 0.5444, 0.7251, 0.7598], ["Ga", 0.8822, 0.5017, 0.7226], ["O", 0.324, 0.1596, 0.9639], ["Hf", 0.476, 0.3262, 0.933], ["Hf", 0.5063, 0.3194, 0.7194], ["Ga", 0.7234, 0.9542, 0.8814], ["O", 0.7069, 0.4409, 0.7075], ["O", 0.827, 0.1699, 0.9625], ["O", 0.4935, 0.0057, 0.6492], ["Ga", 0.6561, 0.161, 0.6709], ["O", 0.3096, 0.1359, 0.6497], ["O", 0.0621, 0.5165, 0.8129], ["Ga", 0.1755, 0.1639, 0.6738], ["O", 0.2993, 0.8031, 0.912], ["O", 0.5055, 0.1477, 0.6987], ["Ga", 0.9898, 0.6651, 0.9446], ["O", 0.5203, 0.4977, 0.9628], ["O", 0.8364, 0.6863, 0.6512], ["O", 0.2728, 0.7, 0.8466], ["O", 0.5125, 0.521, 0.6488], ["O", 0.0088, 0.0207, 0.9622], ["Ga", 0.2289, 0.5238, 0.8287], ["O", 0.3819, 0.3516, 0.7979], ["Ga", 0.839, 0.0185, 0.6748], ["O", 0.9681, 0.9601, 0.8484], ["Hf", 0.1333, 0.9894, 0.8256], ["O", 0.5989, 0.8179, 0.8515], ["O", 0.7826, 0.6642, 0.8628], ["O", 0.4509, 0.4695, 0.8523], ["O", 0.1524, 0.8341, 0.6503], ["O", 0.1974, 0.3294, 0.6502], ["Ga", 0.9934, 0.8046, 0.6803], ["O", 0.2105, 0.4961, 0.7011], ["Ga", 0.9569, 0.8459, 0.8817], ["O", 0.6886, 0.8493, 0.6496], ["Ga", 0.6739, 0.6852, 0.6678], ["O", 0.7158, 0.0709, 0.6991], ["O", 0.6426, 0.49, 0.9115], ["Ga", 0.7638, 0.4946, 0.8803], ["O", 0.0161, 0.7451, 0.8075], ["Hf", 0.697, 0.6928, 0.9298], ["O", 0.1444, 0.3832, 0.8577], ["O", 0.3866, 0.1629, 0.7517], ["Ga", 0.4747, 0.0873, 0.7798], ["Ga", 0.0678, 0.6245, 0.7802], ["O", 0.9891, 0.2137, 0.9061], ["O", 0.1456, 0.8379, 0.9634], ["Ga", 0.0845, 0.3282, 0.7196], ["Ga", 0.1647, 0.0078, 0.9449], ["O", 0.565, 0.4947, 0.7496], ["O", 0.0245, 0.5132, 0.6521], ["O", 0.9397, 0.5052, 0.8671], ["O", 0.1324, 0.8423, 0.859], ["Hf", 0.9814, 0.0039, 0.7387], ["O", 0.8463, 0.8541, 0.6981], ["O", 0.3368, 0.6747, 0.9646], ["O", 0.8177, 0.1508, 0.6488], ["O", 0.8879, 0.5538, 0.7638], ["Ga", 0.8362, 0.675, 0.7855], ["Ga", 0.4529, 0.8592, 0.8377], ["O", 0.5157, 0.9962, 0.9631], ["O", 0.1565, 0.3265, 0.964], ["O", 0.8332, 0.6752, 0.9646], ["O", 0.6143, 0.3252, 0.855], ["Hf", 0.9315, 0.3054, 0.8764], ["Ga", 0.3553, 0.4928, 0.676], ["O", 0.6663, 0.6205, 0.8069], ["O", 0.5297, 0.6912, 0.9113], ["O", 0.4915, 0.1586, 0.9127]]}, "definitions": "The barrier for holes is the channel's valence edge less the insulator's, and that for electrons is the insulator's conduction edge less the channel's. By our own rule, the glass's valence edge passes over one filled level for every 20 anions, which in oxides usually puts it 0.2 to 0.7 eV under the highest, and with nitrogen can put it further. Its conduction edge passes over up to as many empty levels that are spread over fewer than ten atoms.", "run_times": ["r²SCAN and HSE06 on the channel's crystal (8 atoms): 8 s on 16 vCPUs (Intel Xeon).", "melt, quench and vibrations of the glass with PET-MAD, 6 runs (117 atoms): 2,492 to 3,789 s each on 4 vCPUs (AMD EPYC).", "r²SCAN relaxation of the glass in the DFT code, 6 runs (117 atoms): 137 to 521 s each on 16 vCPUs (AMD EPYC, Intel Xeon).", "levels of the glass in the DFT code, once with HSE06 and twice with dielectric-dependent PBE0, 6 runs (117 atoms): 489 to 868 s each on 16 vCPUs (AMD EPYC).", "melt and quench of the insulator on the channel with PET-MAD, 10 runs (284 atoms): 675 to 10,077 s each on 16 vCPUs (AMD EPYC, Intel Xeon).", "r²SCAN relaxation of the stack in the DFT code, 10 runs (380 atoms): 184 to 358 s each on 16 vCPUs (AMD EPYC, Intel Xeon)."]}